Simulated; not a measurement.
{"formula": "FeRh5Zn4", "space_group": "P4/mmm", "property": "electric field gradients and quadrupole couplings", "method": {"name": "r²SCAN", "program": "dft", "known_error": "In our tests on 74 crystals, none a known magnet or with a U, 83 quadrupole couplings lay typically 10% from the measured ones, but small ones can be far off, and in four salts with nearly degenerate d orbitals Fe's Mössbauer splittings were mostly 1.6 to 3 times too large."}, "notes": ["The gradients are for atoms at rest. Vzz is the tensor's principal value of largest size. A coupling is the size of eQVzz/h, for the isotope's tabulated quadrupole moment Q (Stone, IAEA, INDC(NDS)-0833, 2021). A site's number counts its element's sites in the structure's order.", "The gradients are those of the magnetic state, whose order, uneven filling of the orbitals or slight distortion can give a site a gradient or an asymmetry that the structure's symmetry forbids. Where it makes a site's atoms differ, the largest is given. An NQR line leaves out the hyperfine field of that order, which would split it.", "The remaining notes are on the crystal's structure and ground state.", "r²SCAN puts the magnetic metals Cr, Fe and Co too low in energy beside many of their compounds, so one that has been made can seem unstable, most of all where that element is among its competing phases.", "r²SCAN can give a metal moments that are too large, or that the real one lacks, and can choose the wrong order."], "caution": "Some of these results are doubtful; see the notes after them.", "structure": {"cell": {"a": 2.994, "c": 14.848}, "sites": [["Fe", "1a", 0, 0, 0], ["Rh", "1d", 0.5, 0.5, 0.5], ["Rh", "2h", 0.5, 0.5, 0.0979], ["Rh", "2h", 0.5, 0.5, 0.2992], ["Zn", "2g", 0, 0, 0.2007], ["Zn", "2g", 0, 0, 0.4]], "relaxed_in": "r²SCAN", "starting_structure": "a calculated one from the Alexandria database"}, "values": {"sites": {"Fe": {"Vzz_1e21_V_per_m2": 0.85, "asymmetry": 0.0}, "Rh1": {"Vzz_1e21_V_per_m2": -0.1, "asymmetry": 0.0}, "Rh2": {"Vzz_1e21_V_per_m2": null}, "Rh3": {"Vzz_1e21_V_per_m2": null}, "Zn1": {"Vzz_1e21_V_per_m2": -0.1, "asymmetry": 0.0, "Vzz_axis": "along c", "isotope": "67Zn", "quadrupole_coupling_size_MHz": 0.296, "highest_NQR_line_MHz": 0.089}, "Zn2": {"Vzz_1e21_V_per_m2": -0.04, "asymmetry": 0.0, "Vzz_axis": "along c", "isotope": "67Zn", "quadrupole_coupling_size_MHz": 0.122, "highest_NQR_line_MHz": 0.037}}}, "ground_state": {"method": "r²SCAN", "program": "dft", "energy_above_hull_meV_per_atom": 1, "magnetic_order": "ferromagnetic"}, "notes_on_the_results": {"notes": ["In 10²¹ V/m², Vzz comes out as −0.19 (asymmetry 0.00) at Rh2 and +0.32 (asymmetry 0.00) at Rh3. That isn't given as a value, since it changes much with the k-points.", "At Zn1, a coarser mesh of k-points changes the gradient by 26%.", "At Zn2, a coarser mesh of k-points changes the gradient by 54%.", "At Fe and Rh1, a coarser mesh of k-points may change the gradient by up to a quarter, or by 0.04 × 10²¹ V/m² where it is small."]}, "run_times": {"this_property": ["r²SCAN single point with electric field gradients, 2 runs (10 atoms, spin-polarised): 41 s (1,350 k-points) and 60 s (2,888 k-points) on 16 vCPUs (AMD EPYC)."]}}